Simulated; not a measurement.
{"material": "amorphous Mg₀.₈Ba₀.₂O₁ on monolayer WS₂", "family": "amorphous insulators on monolayer channels", "design": {"channel": "WS2", "host": "Mg", "guest": "Ba", "share": 0.2, "nitrogen": 0}, "what": "one periodic stack of amorphous Mg₀.₈Ba₀.₂O₁ and monolayer WS₂, with two interfaces", "formula": "Ba13Mg52W12H8O69S24", "method": "A stack is periodic, with one perfect trigonal prismatic sheet of 12 formula units between the two faces of a film of the insulator. The film was melted and quenched alone by the learned potential PET-MAD, with every mass set to 25 u, and four hydrogens on each face, which extra anions balance (two H₂O in an oxide). Restraints kept it within 21 Å, the anions apart, and each hydrogen on an anion near its face. That potential, with D3's dispersion, laid the sheet on the film and set the stack's height. Then r²SCAN+rVV10 relaxed its atoms for up to about eight steps at Γ, and r²SCAN at one other k-point lined up the sheet and the film's middle by the potentials at their atoms. The insulator's edges are medians over 6 cells of the glass alone, which PET-MAD quenched and r²SCAN relaxed. They are from PBE0 with 1/ε∞ of exact exchange, in one snapshot of PET-MAD's zero-point and 300 K vibrations. The sheet is cut from the 2H crystal, as r²SCAN+rVV10 relaxes that. Its edges are the free sheet's in HSE06, each moved as spin–orbit coupling moves r²SCAN's. The code is our DFT code, but for the crystal, the spin–orbit shifts and the glass's ε∞, which are VASP's.", "check_against_measurements": {"summary": "This method failed its check, against 20 barriers for holes by photoemission on MoS₂ and WS₂ of one or more layers. A change of insulator was 1.31 eV off (root mean square), where 0.5 was allowed and predicting no change gives 1.28. The values were 1.0 eV off, and the worst, one each of TiO₂ and ZnO, 2.5 eV. Three changes of channel on silica were 0.95 eV off, against 0.57. Six conduction edges by internal photoemission were from 0.4 eV too low to 1.4 eV too high. These figures are from before hydrogen was tethered to the anions in the melt. The channel's gap, which the barrier for electrons subtracts, is unchecked, as are the density, the permittivity and the bonds.", "properties": {}}, "caveats": ["The barriers rest on the dipoles of the film's faces, which the potential and the assumed amount of hydrogen set, and the standard errors leave that out. The potential feels no long-range field, and nothing keeps a film unpolarised. So a stack's barriers are for the film's middle, between faces whose own can differ by 2 eV. An insulator that is grown on a sheet may meet it quite differently, and its screening of the sheet's gap isn't included.", "A stack has a gap if r²SCAN gives it over 0.3 eV at its one k-point. The others are averaged in, and the mean is unsound if they are the majority.", "By our own rule, a cell is partly crystallised if its cations' strongest Bragg peak is over half a perfect crystal's. Glassy ones have 0.15 to 0.4 of it, and some lie between.", "The hybrid's gaps of these glasses can miss those of real films by about 2 eV either way. Silica's is 9.9 eV against a measured 8.9 (Afanas'ev and Stesmans, 2000).", "The quick quench leaves defects in some films, such as molecules of water, or silicon with under four anions."], "this_stack": {"electron_barrier_ev": 2.997, "hole_barrier_ev": 0.303, "r2scan_gap_at_one_k_point_ev": 0.847}, "mean_of_all_stacks": {"electron_barrier_ev": 3.209, "hole_barrier_ev": 0.093, "percent_with_a_gap": 75.0}, "partly_crystallised": false, "strongest_bragg_peak_of_the_cations": 0.14, "closest_pair_across_without_hydrogen": {"atoms": "S–O", "angstrom": 2.6}, "hydrogens_on_no_anion": 0, "oxygens_with_two_or_more_hydrogens": 0, "quench_ps": 15.0, "structure_from_learned_potential": {"lattice_angstrom": [[10.97, 0.0, 0.0], [-5.485, 9.5, 0.0], [0.0, 0.0, 25.702]], "sites_fractional": [["W", 0.1923, 0.7001, 0.0573], ["S", 0.8582, 0.366, 0.997], ["S", 0.8577, 0.3645, 0.1187], ["W", 0.36, 0.034, 0.0573], ["S", 0.0232, 0.6984, 0.9984], ["S", 0.0255, 0.6988, 0.1187], ["W", 0.1921, 0.1998, 0.0577], ["S", 0.8582, 0.8644, 0.9972], ["S", 0.8569, 0.8662, 0.1184], ["W", 0.3582, 0.5317, 0.0574], ["S", 0.0251, 0.2001, 0.9974], ["S", 0.0241, 0.1988, 0.1179], ["W", 0.5261, 0.867, 0.0569], ["S", 0.1922, 0.5325, 0.997], ["S", 0.1923, 0.5343, 0.1174], ["W", 0.5249, 0.3657, 0.0573], ["S", 0.1916, 0.0318, 0.9979], ["S", 0.1932, 0.0334, 0.1182], ["W", 0.6921, 0.6982, 0.0579], ["S", 0.3578, 0.365, 0.9965], ["S", 0.3585, 0.3659, 0.1185], ["W", 0.8578, 0.0316, 0.0573], ["S", 0.5257, 0.6984, 0.9971], ["S", 0.525, 0.7005, 0.1174], ["W", 0.6918, 0.199, 0.0576], ["S", 0.3581, 0.866, 0.9961], ["S", 0.3607, 0.8686, 0.1173], ["W", 0.8573, 0.5311, 0.0583], ["S", 0.5257, 0.1993, 0.9964], ["S", 0.526, 0.1999, 0.1182], ["W", 0.0241, 0.8655, 0.0584], ["S", 0.6923, 0.5323, 0.997], ["S", 0.6911, 0.5313, 0.1189], ["W", 0.0246, 0.3664, 0.0577], ["S", 0.6927, 0.033, 0.9963], ["S", 0.6919, 0.0329, 0.1181], ["O", 0.7859, 0.3939, 0.6922], ["O", 0.6062, 0.1293, 0.2143], ["Mg", 0.1886, 0.1913, 0.8424], ["Ba", 0.7151, 0.877, 0.6813], ["O", 0.7752, 0.3944, 0.5651], ["O", 0.7474, 0.1969, 0.3255], ["O", 0.0296, 0.0594, 0.448], ["O", 0.4934, 0.8897, 0.3995], ["Mg", 0.157, 0.6491, 0.6381], ["Ba", 0.5883, 0.2989, 0.2751], ["O", 0.0211, 0.0209, 0.654], ["O", 0.4102, 0.8994, 0.5287], ["O", 0.395, 0.3753, 0.4278], ["Mg", 0.922, 0.2156, 0.7913], ["Mg", 0.0837, 0.1246, 0.7214], ["O", 0.8761, 0.3597, 0.787], ["O", 0.2517, 0.619, 0.5714], ["Ba", 0.4855, 0.0753, 0.6775], ["O", 0.7843, 0.1343, 0.6299], ["Mg", 0.8912, 0.4861, 0.8407], ["O", 0.9844, 0.291, 0.3913], ["O", 0.0495, 0.5567, 0.8887], ["O", 0.5225, 0.7677, 0.7496], ["Mg", 0.4585, 0.4721, 0.3593], ["O", 0.4079, 0.1745, 0.6016], ["Ba", 0.1713, 0.1807, 0.2415], ["O", 0.7729, 0.4215, 0.4477], ["O", 0.2892, 0.7547, 0.2329], ["O", 0.6472, 0.732, 0.466], ["Mg", 0.0225, 0.8424, 0.6641], ["O", 0.2811, 0.815, 0.8193], ["Mg", 0.3672, 0.6779, 0.7046], ["Mg", 0.4826, 0.3059, 0.8228], ["Mg", 0.9495, 0.926, 0.3904], ["O", 0.5826, 0.7577, 0.5941], ["O", 0.6863, 0.4159, 0.8409], ["O", 0.1504, 0.2733, 0.5999], ["Mg", 0.7285, 0.0904, 0.2555], ["Mg", 0.4456, 0.0157, 0.4439], ["O", 0.0179, 0.7037, 0.6141], ["O", 0.0391, 0.0347, 0.8943], ["Mg", 0.9002, 0.9796, 0.8398], ["O", 0.5042, 0.1658, 0.7678], ["Mg", 0.4885, 0.5514, 0.6084], ["O", 0.923, 0.7385, 0.3959], ["Mg", 0.3464, 0.6964, 0.3885], ["Ba", 0.4402, 0.6073, 0.2451], ["Mg", 0.2794, 0.0676, 0.7676], ["O", 0.0523, 0.9954, 0.3253], ["O", 0.0565, 0.0363, 0.7889], ["O", 0.6454, 0.5174, 0.6209], ["Mg", 0.1183, 0.422, 0.5674], ["Mg", 0.6936, 0.3368, 0.7625], ["Mg", 0.1464, 0.7358, 0.7631], ["Mg", 0.9465, 0.1104, 0.6058], ["Mg", 0.2709, 0.703, 0.5029], ["Mg", 0.9546, 0.8273, 0.7663], ["Ba", 0.2747, 0.5646, 0.832], ["Mg", 0.6217, 0.8061, 0.3302], ["O", 0.8628, 0.7266, 0.5246], ["O", 0.0697, 0.6428, 0.4918], ["O", 0.3078, 0.5894, 0.455], ["Mg", 0.5587, 0.3503, 0.5653], ["Mg", 0.9749, 0.4234, 0.7196], ["O", 0.7377, 0.1025, 0.4506], ["Mg", 0.3493, 0.0388, 0.5435], ["Mg", 0.8998, 0.4506, 0.503], ["Mg", 0.4075, 0.3996, 0.7321], ["O", 0.3701, 0.5079, 0.6753], ["O", 0.0333, 0.27, 0.7247], ["Mg", 0.1658, 0.3803, 0.6678], ["Mg", 0.9383, 0.1731, 0.458], ["O", 0.5723, 0.9131, 0.2833], ["O", 0.1508, 0.9758, 0.5456], ["Mg", 0.064, 0.772, 0.5431], ["Mg", 0.7857, 0.6365, 0.3373], ["Mg", 0.4486, 0.953, 0.2394], ["Ba", 0.2792, 0.1343, 0.3757], ["O", 0.2446, 0.9171, 0.4284], ["O", 0.8549, 0.9963, 0.5426], ["O", 0.6062, 0.4665, 0.7497], ["O", 0.3202, 0.1152, 0.8458], ["O", 0.4399, 0.6332, 0.3418], ["Mg", 0.8789, 0.124, 0.3441], ["Mg", 0.1099, 0.465, 0.4324], ["Ba", 0.2541, 0.2442, 0.5063], ["Mg", 0.8905, 0.9143, 0.2749], ["Mg", 0.822, 0.5908, 0.5856], ["Mg", 0.7124, 0.7856, 0.5382], ["O", 0.1486, 0.8919, 0.7263], ["Mg", 0.2306, 0.1553, 0.6309], ["O", 0.1637, 0.5962, 0.722], ["Ba", 0.5124, 0.02, 0.8466], ["Mg", 0.8353, 0.3345, 0.6294], ["O", 0.7904, 0.7866, 0.8162], ["Mg", 0.7693, 0.6267, 0.4459], ["O", 0.643, 0.5142, 0.3842], ["O", 0.7828, 0.9355, 0.3725], ["Mg", 0.661, 0.9029, 0.4322], ["Mg", 0.9806, 0.944, 0.51], ["O", 0.5401, 0.1756, 0.3915], ["O", 0.1395, 0.6158, 0.3777], ["Mg", 0.4631, 0.5546, 0.4711], ["O", 0.9081, 0.1037, 0.2682], ["Mg", 0.5646, 0.3369, 0.4346], ["O", 0.3444, 0.3676, 0.8071], ["O", 0.4786, 0.1912, 0.4966], ["O", 0.8676, 0.5586, 0.2851], ["O", 0.7674, 0.0327, 0.8134], ["O", 0.958, 0.6672, 0.8018], ["Ba", 0.125, 0.8423, 0.8813], ["Ba", 0.0176, 0.4341, 0.3043], ["Ba", 0.6762, 0.1081, 0.541], ["O", 0.0379, 0.4376, 0.6353], ["O", 0.2844, 0.2015, 0.7062], ["O", 0.4735, 0.4661, 0.5375], ["Mg", 0.536, 0.0282, 0.3416], ["O", 0.0154, 0.3514, 0.5006], ["Mg", 0.7319, 0.5925, 0.805], ["Mg", 0.7505, 0.2546, 0.403], ["O", 0.0192, 0.8894, 0.2273], ["Mg", 0.4248, 0.7863, 0.5884], ["Ba", 0.1426, 0.8196, 0.3026], ["Mg", 0.086, 0.7303, 0.423], ["O", 0.0644, 0.2794, 0.8499], ["O", 0.3616, 0.812, 0.6544], ["O", 0.1733, 0.4183, 0.2319], ["Mg", 0.7261, 0.539, 0.6894], ["O", 0.7246, 0.7337, 0.2894], ["O", 0.387, 0.3518, 0.2963], ["O", 0.8454, 0.7412, 0.7023], ["O", 0.5152, 0.7705, 0.8705], ["Mg", 0.6374, 0.8253, 0.8088], ["O", 0.385, 0.0292, 0.2963], ["H", 0.8624, 0.604, 0.2537], ["H", 0.9903, 0.8479, 0.1936], ["H", 0.2375, 0.7192, 0.2011], ["H", 0.1387, 0.4306, 0.1991], ["H", 0.0186, 0.2683, 0.8828], ["H", 0.5534, 0.7632, 0.9032], ["H", 0.0368, 0.5085, 0.921], ["H", 0.0237, 0.0615, 0.928]]}, "structure_after_r2scan": {"lattice_angstrom": [[10.97, 0.0, 0.0], [-5.485, 9.5, 0.0], [0.0, 0.0, 25.702]], "sites_fractional": [["W", 0.2367, 0.7332, 0.0605], ["S", 0.9008, 0.3986, 0.9999], ["S", 0.9013, 0.3976, 0.1222], ["W", 0.4039, 0.068, 0.0606], ["S", 0.0672, 0.731, 0.0012], ["S", 0.0687, 0.7317, 0.1217], ["W", 0.236, 0.2326, 0.0601], ["S", 0.9002, 0.8958, 0.9996], ["S", 0.8997, 0.8999, 0.1213], ["W", 0.4016, 0.5653, 0.0602], ["S", 0.0686, 0.2335, 0.9995], ["S", 0.0664, 0.23, 0.1203], ["W", 0.57, 0.901, 0.0602], ["S", 0.2358, 0.5663, 0.9992], ["S", 0.236, 0.5666, 0.1211], ["W", 0.5684, 0.3976, 0.0599], ["S", 0.2353, 0.0651, 0.9996], ["S", 0.2361, 0.0663, 0.1217], ["W", 0.7352, 0.7315, 0.0607], ["S", 0.4021, 0.399, 0.9989], ["S", 0.4024, 0.3984, 0.1215], ["W", 0.8994, 0.0642, 0.0594], ["S", 0.5692, 0.7322, 0.9996], ["S", 0.5689, 0.7332, 0.1212], ["W", 0.7341, 0.2314, 0.0608], ["S", 0.4027, 0.9007, 0.9991], ["S", 0.4045, 0.9018, 0.1212], ["W", 0.9002, 0.564, 0.0612], ["S", 0.569, 0.232, 0.9987], ["S", 0.5699, 0.2318, 0.1226], ["W", 0.068, 0.8994, 0.0611], ["S", 0.7355, 0.5652, 0.9994], ["S", 0.7335, 0.5639, 0.1221], ["W", 0.0686, 0.3998, 0.0605], ["S", 0.7343, 0.0662, 0.9983], ["S", 0.7344, 0.0664, 0.1221], ["O", 0.7785, 0.3857, 0.6938], ["O", 0.5998, 0.1157, 0.2062], ["Mg", 0.1786, 0.1856, 0.8384], ["Ba", 0.6998, 0.8597, 0.6789], ["O", 0.7619, 0.3946, 0.5667], ["O", 0.7406, 0.1841, 0.3224], ["O", 0.0216, 0.0457, 0.4476], ["O", 0.4783, 0.8736, 0.3961], ["Mg", 0.144, 0.6332, 0.6396], ["Ba", 0.5789, 0.2953, 0.2842], ["O", 0.9971, 0.0048, 0.6524], ["O", 0.388, 0.8827, 0.5249], ["O", 0.4072, 0.3821, 0.428], ["Mg", 0.9206, 0.2029, 0.793], ["Mg", 0.0805, 0.1091, 0.7213], ["O", 0.8765, 0.353, 0.7889], ["O", 0.2367, 0.6068, 0.572], ["Ba", 0.4963, 0.075, 0.6748], ["O", 0.762, 0.1246, 0.6279], ["Mg", 0.8877, 0.4813, 0.8418], ["O", 0.9722, 0.2715, 0.3913], ["O", 0.0497, 0.562, 0.8898], ["O", 0.512, 0.7682, 0.751], ["Mg", 0.4525, 0.4658, 0.3576], ["O", 0.4086, 0.1663, 0.5993], ["Ba", 0.1669, 0.1694, 0.2429], ["O", 0.7537, 0.4101, 0.4469], ["O", 0.2791, 0.748, 0.2297], ["O", 0.6405, 0.7162, 0.4616], ["Mg", 0.0053, 0.8328, 0.6679], ["O", 0.2751, 0.8462, 0.8122], ["Mg", 0.3564, 0.6812, 0.7051], ["Mg", 0.473, 0.3043, 0.8173], ["Mg", 0.9355, 0.9105, 0.3902], ["O", 0.5719, 0.7562, 0.5897], ["O", 0.6792, 0.4049, 0.8423], ["O", 0.1314, 0.2555, 0.5932], ["Mg", 0.7196, 0.081, 0.2533], ["Mg", 0.4188, 0.9926, 0.4383], ["O", 0.0067, 0.694, 0.6191], ["O", 0.0345, 0.0315, 0.8987], ["Mg", 0.8816, 0.9705, 0.8485], ["O", 0.5024, 0.154, 0.7687], ["Mg", 0.4769, 0.553, 0.6086], ["O", 0.9058, 0.72, 0.3892], ["Mg", 0.3315, 0.6794, 0.3882], ["Ba", 0.4221, 0.5962, 0.2436], ["Mg", 0.2939, 0.0198, 0.7791], ["O", 0.0388, 0.9903, 0.3249], ["O", 0.0214, 0.0341, 0.7922], ["O", 0.6342, 0.5191, 0.6263], ["Mg", 0.1016, 0.4089, 0.5677], ["Mg", 0.6925, 0.3275, 0.7644], ["Mg", 0.1244, 0.7327, 0.7621], ["Mg", 0.9273, 0.1022, 0.6044], ["Mg", 0.249, 0.6836, 0.5033], ["Mg", 0.9361, 0.8286, 0.7714], ["Ba", 0.2602, 0.5524, 0.8235], ["Mg", 0.6112, 0.7964, 0.3254], ["O", 0.8594, 0.7376, 0.5346], ["O", 0.0539, 0.6443, 0.4931], ["O", 0.2924, 0.5732, 0.4554], ["Mg", 0.5516, 0.3569, 0.575], ["Mg", 0.9731, 0.4091, 0.7191], ["O", 0.7218, 0.0868, 0.4483], ["Mg", 0.3399, 0.0295, 0.5421], ["Mg", 0.8847, 0.4498, 0.5031], ["Mg", 0.3996, 0.4002, 0.7278], ["O", 0.3632, 0.5185, 0.6744], ["O", 0.0264, 0.2579, 0.7259], ["Mg", 0.167, 0.3507, 0.6665], ["Mg", 0.9194, 0.1522, 0.4621], ["O", 0.5588, 0.9032, 0.2793], ["O", 0.1449, 0.9774, 0.5514], ["Mg", 0.0547, 0.7699, 0.5487], ["Mg", 0.7808, 0.63, 0.3259], ["Mg", 0.4369, 0.9457, 0.2356], ["Ba", 0.2634, 0.1292, 0.3766], ["O", 0.225, 0.8972, 0.4109], ["O", 0.8443, 0.0021, 0.5365], ["O", 0.5933, 0.4528, 0.7529], ["O", 0.3145, 0.1175, 0.8472], ["O", 0.43, 0.624, 0.3397], ["Mg", 0.8738, 0.1093, 0.342], ["Mg", 0.0944, 0.4437, 0.4318], ["Ba", 0.2486, 0.2415, 0.504], ["Mg", 0.8838, 0.9056, 0.2714], ["Mg", 0.8107, 0.5919, 0.5893], ["Mg", 0.7046, 0.7838, 0.5346], ["O", 0.1311, 0.9014, 0.7304], ["Mg", 0.2084, 0.1309, 0.6222], ["O", 0.1526, 0.5972, 0.7246], ["Ba", 0.528, 0.0371, 0.8532], ["Mg", 0.8265, 0.329, 0.6296], ["O", 0.7697, 0.7766, 0.8239], ["Mg", 0.7406, 0.5946, 0.4312], ["O", 0.6369, 0.4857, 0.3668], ["O", 0.7693, 0.9192, 0.3694], ["Mg", 0.647, 0.8887, 0.4288], ["Mg", 0.9745, 0.9427, 0.5133], ["O", 0.5299, 0.1618, 0.3861], ["O", 0.122, 0.5943, 0.3786], ["Mg", 0.4542, 0.5485, 0.4739], ["O", 0.8993, 0.0926, 0.2637], ["Mg", 0.5466, 0.3102, 0.4335], ["O", 0.3311, 0.3633, 0.8026], ["O", 0.4398, 0.1559, 0.4856], ["O", 0.8709, 0.555, 0.2773], ["O", 0.7528, 0.031, 0.8245], ["O", 0.9476, 0.6674, 0.8063], ["Ba", 0.1204, 0.8422, 0.8817], ["Ba", 0.0047, 0.4201, 0.304], ["Ba", 0.6579, 0.1051, 0.5372], ["O", 0.0293, 0.4206, 0.6379], ["O", 0.2637, 0.229, 0.6901], ["O", 0.4627, 0.4587, 0.5404], ["Mg", 0.5229, 0.0132, 0.3385], ["O", 0.9946, 0.3447, 0.5002], ["Mg", 0.7219, 0.5856, 0.8079], ["Mg", 0.7398, 0.2376, 0.4007], ["O", 0.02, 0.8809, 0.2274], ["Mg", 0.4092, 0.7794, 0.5869], ["Ba", 0.1417, 0.8147, 0.3067], ["Mg", 0.0661, 0.7128, 0.4213], ["O", 0.0643, 0.2817, 0.8534], ["O", 0.351, 0.8107, 0.6534], ["O", 0.159, 0.4053, 0.2279], ["Mg", 0.7176, 0.53, 0.6934], ["O", 0.7122, 0.7262, 0.2814], ["O", 0.3716, 0.3432, 0.2958], ["O", 0.8313, 0.7312, 0.7085], ["O", 0.4868, 0.7662, 0.8715], ["Mg", 0.6212, 0.8218, 0.8118], ["O", 0.3789, 0.0281, 0.2909], ["H", 0.8686, 0.5954, 0.2442], ["H", 0.9929, 0.823, 0.1969], ["H", 0.2119, 0.7082, 0.2019], ["H", 0.0943, 0.3886, 0.1999], ["H", 0.0151, 0.2691, 0.8857], ["H", 0.5249, 0.7489, 0.9025], ["H", 0.0514, 0.5075, 0.9187], ["H", 0.0385, 0.0848, 0.9289]]}, "definitions": "The barrier for holes is the channel's valence edge less the insulator's, and that for electrons is the insulator's conduction edge less the channel's. By our own rule, the glass's valence edge passes over one filled level for every 20 anions, which in oxides usually puts it 0.2 to 0.7 eV under the highest, and with nitrogen can put it further. Its conduction edge passes over up to as many empty levels that are spread over fewer than ten atoms.", "run_times": ["r²SCAN and HSE06 on the channel in our DFT code, 2 runs (3 to 12 atoms): 22 to 28 s each on 16 vCPUs (AMD EPYC, Intel Xeon).", "melt, quench and vibrations of the glass with PET-MAD, 6 runs (120 atoms): 1,067 to 2,972 s each on 4 vCPUs (AMD EPYC, Intel Xeon).", "r²SCAN relaxation of the glass in our DFT code, 6 runs (120 atoms): 136 to 436 s each on 16 vCPUs (AMD EPYC, Intel Xeon).", "levels of the glass in our DFT code, once with HSE06 and twice with dielectric-dependent PBE0, 6 runs (120 atoms): 425 to 1,077 s each on 16 vCPUs (AMD EPYC, Intel Xeon).", "melt and quench of the film with PET-MAD, 16 runs (142 atoms): 2,231 to 6,253 s each on 4 vCPUs (AMD EPYC).", "relaxation of the sheet on the film with PET-MAD and D3, 16 runs (178 atoms): 315 to 728 s each on 4 vCPUs (AMD EPYC).", "r²SCAN+rVV10 relaxation of the stack in our DFT code, 16 runs (178 atoms): 97 to 326 s each on 16 vCPUs (AMD EPYC, Intel Xeon)."]}